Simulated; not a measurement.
{"formula": "ScCu2Al2", "space_group": "I4/mmm", "property": "relaxed structure and formation energy", "method": {"name": "r²SCAN", "program": "dft", "known_error": "On alloys and other crystals with few anions or none in our tests, it missed measured formation enthalpies by 0.05 eV per atom and volumes by 1.5% on average. Its competing phases and elements may have used any of our builds. Put on one zero, their energies agreed within 0.13 meV per atom in nine of ten, but about one magnetic run in fifty ended in another state."}, "notes": ["A learned potential took the relaxation's first steps, and DFT finished it. No distortion of lower symmetry was looked for, except any that an order of spins or orbitals brings, so the crystal may be unstable against one.", "The hull is built from a list of measured and predicted phases of these elements, in the same method. Most of those were relaxed by a learned potential and then loosely by DFT, which in a few left the potential's cell as it was.", "In our tests the cohesive energies of 22 transition metals missed by 0.4 eV per atom on average, and a compound carries its elements' errors in proportion.", "The states at the Fermi level are averaged over about 0.1 eV.", "The formation energy is relative to hcp Sc (ferromagnetic in r²SCAN, unlike the real metal; the moments lower that metal by about 40 meV per Sc atom), fcc Cu and fcc Al.", "Our list of phases has no other structure of this formula, so none was compared."], "structure": {"cell": {"a": 3.927, "c": 10.318}, "sites": [["Sc", "2a", 0, 0, 0], ["Cu", "4e", 0, 0, 0.3888], ["Al", "4d", 0, 0.5, 0.25]], "relaxed_in": "r²SCAN", "before_relaxation": {"source": "a calculated one from the Alexandria database", "space_group": "I4/mmm", "cell": {"a": 3.941, "c": 10.486}, "sites": [["Sc", "2a", 0, 0, 0], ["Cu", "4e", 0, 0, 0.3892], ["Al", "4d", 0, 0.5, 0.25]]}}, "values": {"formation_energy_eV_per_atom": -0.346, "energy_above_hull_meV_per_atom": 91, "cohesive_energy_eV_per_atom": 4.15, "band_gap_eV": 0.0, "states_at_fermi_level_per_eV_per_atom": 0.47, "unenhanced_sommerfeld_coefficient_mJ_per_K2_per_mol_of_atoms": 1.12, "density_g_per_cm3": 4.72, "volume_Å3_per_atom": 15.91, "magnetic_order": "none", "dimensions_of_bonding": 3, "is_polar": false, "nearest_neighbours_Å": {"Cu–Cu": 2.29, "Cu–Al": 2.43, "Sc–Cu": 3.0}, "neighbours": {"Sc": "8 Cu at 3.00 Å and 8 Al at 3.24 Å", "Cu": "1 Cu at 2.29 Å, 4 Al at 2.43 Å and 4 Sc at 3.00 Å", "Al": "4 Cu at 2.43 Å, 4 Al at 2.78 Å and 4 Sc at 3.24 Å [distorted cuboctahedron]"}, "shortest_distances_of_other_pairs_Å": {"Sc–Sc": 3.93}, "lowest_mixture_of_other_formulas": [{"formula": "Sc2Cu6Al5", "space_group": "Pm-3", "share_of_atoms": 0.65, "formation_energy_eV_per_atom": -0.411, "structure_is_by_analogy": true}, {"formula": "ScCuAl2", "space_group": "Cmcm", "share_of_atoms": 0.2, "formation_energy_eV_per_atom": -0.478, "structure_is_from": "Alexandria"}, {"formula": "ScCuAl", "space_group": "P-62m", "share_of_atoms": 0.15, "formation_energy_eV_per_atom": -0.493, "structure_is_by_analogy": true}], "energy_above_that_mixture_meV_per_atom": 91}, "notes_on_the_results": {"notes": ["No lower state came from starting with parallel or opposed spins."]}, "run_times": {"relaxation_and_ground_state": ["The learned potential PET-MAD, first guess at the structure, which DFT may not use (5 atoms): 12 s on 4 vCPUs (AMD EPYC).", "r²SCAN single point, 10 runs: from 4 s (5 atoms, 128 k-points, spin-polarised) to 24 s (10 atoms, 200 k-points, spin-polarised, light settings) on 4 vCPUs, summing to 96 s.", "r²SCAN single point (10 atoms, 288 k-points, spin-polarised, light settings): 10 s on 16 vCPUs (AMD EPYC).", "r²SCAN relaxation, 2 runs (5 atoms): 8 s (512 k-points, 4 steps) and 25 s (1,125 k-points, 6 steps) on 4 vCPUs.", "r²SCAN single point with band energies (5 atoms, 576 k-points, bands at 284 k-points): 15 s on 4 vCPUs (AMD EPYC).", "Together these used 13 vCPU-minutes."]}}